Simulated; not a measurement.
{"formula": "LiGaSi", "space_group": "F-43m", "property": "shifts of the vibrations at Γ with pressure", "method": {"name": "harmonic modes at Γ, from force constants by perturbation theory in r²SCAN, in cells with 1% less and more volume, with the shape and atoms relaxed", "program": "The DFT code, with our own scripts for the modes and their slopes", "known_error": "In our tests on 14 insulators without moments, half of 62 measured slopes, all under 10 cm⁻¹ per GPa, were met within 0.4, and nine in ten within 1.1."}, "notes": ["A Grüneisen parameter is −d ln ν/d ln V, and a slope is that times the frequency over the bulk modulus, both at zero pressure and 0 K.", "Polar modes are taken at their transverse frequencies.", "In our tests, two codes' Grüneisen parameters differed by up to 0.15 for lines above 170 cm⁻¹, and mostly by up to 0.4 for those from 90 to 150, and none under 90 was compared.", "The remaining notes are on the crystal's structure and ground state.", "A real form can lie above another if it is made at high pressure or temperature. DFT can also misrank two forms, as r²SCAN puts rutile above anatase, and hcp Co above bcc."], "caution": "The crystal's structure or ground state is in some doubt; see the notes after the results.", "values": {"highest_mode_slope_cm-1_per_GPa": 7.2, "highest_mode_gruneisen_parameter": 1.44, "least_gruneisen_parameter_of_modes_from_50_cm-1": 1.26, "modes": [{"frequency_cm-1": 326, "symmetry": "T2", "allowed_in": "Raman and infrared", "gruneisen_parameter": 1.26, "slope_cm-1_per_GPa": 6.2, "kinetic_energy_and_motion": "Si 69%, Ga 17%; stretches Ga–Si"}, {"frequency_cm-1": 329, "symmetry": "T2", "allowed_in": "Raman and infrared", "gruneisen_parameter": 1.44, "slope_cm-1_per_GPa": 7.2, "kinetic_energy_and_motion": "Li 80%, Ga 16%"}], "bulk_modulus_GPa": 66}, "structure": {"cell": {"a": 5.828}, "sites": [["Li", "4a", 0, 0, 0], ["Ga", "4c", 0.25, 0.25, 0.25], ["Si", "4b", 0.5, 0.5, 0.5]], "relaxed_in": "r²SCAN", "starting_structure": "a calculated one from the Materials Project"}, "ground_state": {"method": "r²SCAN", "program": "dft", "energy_above_hull_meV_per_atom": 44, "magnetic_order": "none"}, "notes_on_the_results": {"notes": ["A separate calculation of its harmonic spectrum, by frozen waves, found no imaginary mode at its own wavevectors.", "The remaining notes are on the crystal's structure and ground state.", "Another structure of this formula, one built by analogy with a form of LiGaGe, in space group P6_3mc, lies 37 meV per atom below the crystal.", "In r²SCAN, a gap as narrow as this crystal's is often half the real one, or less."]}, "run_times": {"this_property": ["r²SCAN relaxation in a fixed cell, 3 runs (3 atoms, 9×9×9 k-mesh, 1 step): 5 s each on 4 vCPUs (AMD EPYC), summing to 15 s.", "r²SCAN DFPT Γ-point phonons with their ground state, 3 runs (3 atoms, 7×7×7 k-mesh): 12 s each on 4 vCPUs (Intel Xeon), summing to 36 s.", "Together these used 3.4 vCPU-minutes."]}}